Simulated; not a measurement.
{"formula": "Tl2Au2P2Se6", "space_group": "C2/m", "property": "band gap under pressure", "method": {"name": "r²SCAN+rVV10, from cells of slightly less and more volume with the shape and atoms relaxed, at 0 K", "program": "dft", "known_error": "In our tests of r²SCAN on nine mostly stiff crystals without moments, the gap's dE/d ln V was on average 1.0 eV from the measured one and its dE/dP 7 meV per GPa, though a soft crystal's error per GPa can be many times that."}, "notes": ["The slopes leave out spin–orbit coupling, which can change them.", "The remaining notes are on the crystal's structure and ground state.", "Without spin–orbit coupling, a narrow gap in r²SCAN+rVV10 of a compound of Sb, Te, Hg or Tl can be too wide as well as too narrow."], "caution": "Some of these results are doubtful; see the notes after them.", "structure": {"cell": {"a": 12.248, "b": 7.163, "c": 8.363, "beta": 121.6}, "sites": [["Tl", "4i", 0.2186, 0, 0.7731], ["Au", "4g", 0, 0.2673, 0], ["P", "4i", 0.4664, 0, 0.3463], ["Se", "4i", 0.2598, 0, 0.1826], ["Se", "8j", 0.0604, 0.2435, 0.3262]], "relaxed_in": "r²SCAN+rVV10", "starting_structure": "a measured one from the Crystallography Open Database"}, "values": {"gap_slope_with_pressure_meV_per_GPa": -67.1, "gap_slope_with_log_volume_eV": 1.91, "least_direct_gap_slope_with_log_volume_eV": 0.82, "hydrostatic_bulk_modulus_GPa": 28.5}, "ground_state": {"method": "r²SCAN+rVV10", "program": "dft", "energy_above_hull_meV_per_atom": 0, "band_gap_eV": 1.12, "band_gap_with_spin_orbit_eV": 1.07, "magnetic_order": "none"}, "notes_on_the_results": {"notes": ["With 2% less and more volume (steps of 0.02 in ln V), and the shape and atoms relaxed, the pressure changes by +0.61 and −0.53 GPa, which is a bulk modulus of 28.5 GPa. Each 1% of volume changes a by 0.37%, b by 0.34% and c by 0.13%, and the angles too.", "The r²SCAN+rVV10 gap changes by −38 meV when squeezed and by +38 meV when stretched, so dE/d ln V is 1.91 eV and dE/dP is −67.1 meV per GPa.", "The least direct gap changes by −18 meV when squeezed and by +15 meV when stretched, so its dE/d ln V is 0.82 eV and its dE/dP is −28.9 meV per GPa.", "A slope of under 1 eV in the volume is within the method's error, so even its sign is unsure."]}, "run_times": {"this_property": ["r²SCAN+rVV10 relaxation in a fixed cell, 9 runs (12 atoms, 120 k-points): from 15 s (4 steps) to 30 s (7 steps) on 16 vCPUs (AMD EPYC), summing to 3.3 min.", "r²SCAN+rVV10 single point with band energies, 3 runs (12 atoms, 36 k-points, bands at 51 k-points): 8 to 10 s each on 16 vCPUs (AMD EPYC), summing to 27 s.", "Together these used 61 vCPU-minutes."]}}